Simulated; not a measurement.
{"molecule": "COI2", "what": "The cross section and rate for the ionisation of diiodooxocarbon by electrons, with its polarisability, in the gas", "formula": "CI2O", "about": "Each species is calculated as one molecule in vacuum, in its lowest form found. Molecules are chosen to fill series, and some have never been made.", "series": ["The ions of MOI2, in the gas", "The ions of C(O)X2, in the gas", "The ions of COIₙ, in the gas"], "method": {"structure": "The lowest form found of the neutral, a singlet, from starts that the learned potential OrbMol-v2 proposed. It was relaxed in ωB97X-D3(BJ), in PySCF.", "cross_section": "The binary-encounter-Bethe (BEB) model of Kim and Rudd (Phys. Rev. A 50, 3954), a formula with no fitted constant, on the binding and kinetic energies of Hartree–Fock orbitals from PySCF 2.15.1. Those are in def2-TZVP. The level with the largest share (92%) of the orbital that ωB97X-D3(BJ)'s ion lacks is moved to ωB97M-V's vertical ionisation energy, as is any that lies above that, and the others keep Hartree–Fock's energies, which are often too deep. The rates depend strongly on those levels, so they're rougher than the peak. It's the total over all the ions that a collision gives, but leaves out excitation followed by autoionisation. Orbitals of like energies are listed together. Atoms beyond Ne have that basis uncontracted, and SBKJC core potentials, after Huo and Kim (Chem. Phys. Lett. 319, 576). Ionisation from those cores is left out.", "on_G₀W₀'s_levels": "The same sum, on ωB97X-D3(BJ)'s orbitals in that basis, with their binding energies from PySCF's G₀W₀ (density-fitted, by analytic continuation), and with no level moved. Each estimates a band of the photoelectron spectrum, without spin–orbit coupling, though beyond about 20 eV a real band often breaks up into satellites. Levels that DFT puts deeper than 40 eV only keep DFT's energies, and are marked so. A level's make-up is Löwdin's, in the free atoms' orbitals.", "dipole_and_polarisability": "ωB97M-V without its VV10 term, in PySCF, with all electrons in x2c-TZVPPall and diffuse functions. The polarisability is the electronic part alone, from the dipole in small static fields."}, "checks_against_measurements": ["On 13 measured peak cross sections of main-group molecules (etchants, CO2 and halides of Si, Ga, Ge and Sn), BEB on Hartree–Fock's levels is off by a mean of 1.54 Å² (20.6%), and it misses the limits that were set beforehand (20% in values, 50% in their differences, and 85% of those with the right sign). Its mean signed error is -9.8%, and its largest is 3.71 Å². Its differences between related molecules are 38% off, and 10 of the 11 that are clearly not zero have the right sign. On those 13, BEB on G₀W₀'s levels is off by 22.7%, and misses the limits too. On 7 more (alcohols, oxides of nitrogen and C2H2), which are too few to judge, the two are off by 12.5% and 20.6%, or 16.1% and 19.5% with a rough value for SiMe4.", "The rates, and the cross sections away from the peak, aren't checked.", "On 240 measured photoelectron bands up to 20 eV, of 50 small closed-shell molecules with no metal (matched in order), G₀W₀ is off by a mean of 0.24 eV (1.6%) and at most 1.0 eV, which passes the limit of 3% that was set beforehand. On 58 measured first bands of closed shells, many with heavy atoms, G₀W₀ is off by a mean of 0.15 eV (1.3%) and at most 0.5 eV, which passes the limit of 3% that was set beforehand. Radicals' aren't checked.", "On 16 measured polarisabilities (of hydrides, halides, three metallocenes and OsO4), ωB97M-V is off by a mean of 0.31 Å³ (3.6%), which passes the limit of 6% that was set beforehand, as do its trends. It had no case like this one, so this counts as unchecked."], "vertical_ionisation_energy_eV": {"ωB97M-V": 9.76, "PBE0-D3(BJ)": 9.5, "r²SCAN-D4": 9.37, "B2GP-PLYP-D3(BJ)": 9.58, "CCSD(T)": 9.65}, "Hartree–Fock_orbitals_[binding_eV,kinetic_eV,electrons]": [[10.2, 14.8, 2, "moved to the ionisation energy"], [10.7, 13.6, 2], [11.1, 35.5, 2], [11.2, 17.5, 2], [11.5, 13.5, 2], [16.8, 46.0, 2], [17.4, 35.5, 2], [18.0, 45.1, 2], [21.0, 58.3, 2], [25.1, 12.5, 2], [27.0, 20.4, 2], [40.3, 74.7, 2], [311.3, 436.3, 2], [561.2, 794.4, 2]], "BEB_cross_section_Å²": {"10 eV": 0.0478, "12 eV": 0.949, "15 eV": 3.11, "20 eV": 5.99, "30 eV": 9.63, "50 eV": 12.1, "70 eV": 12.3, "100 eV": 11.6, "200 eV": 8.78, "500 eV": 5.0, "1000 eV": 2.99}, "its_peak": {"eV": 63, "Å²": 12.3}, "BEB_rate_coefficient_for_Maxwellian_electrons_m³_per_s": {"kT = 2 eV": {"value": 4.9e-16, "with_the_methods'_highest_and_lowest_ionisation_energies": [4.9e-16, 5.5e-16]}, "kT = 3 eV": {"value": 3.7e-15, "with_the_methods'_highest_and_lowest_ionisation_energies": [3.7e-15, 4e-15]}, "kT = 5 eV": {"value": 2.2e-14, "with_the_methods'_highest_and_lowest_ionisation_energies": [2.2e-14, 2.3e-14]}, "kT = 10 eV": {"value": 1e-13, "with_the_methods'_highest_and_lowest_ionisation_energies": [1e-13, 1e-13]}}, "on_G₀W₀'s_levels": {"G₀W₀_levels_[binding_eV,kinetic_eV,electrons,make-up]": [[9.9, 15.3, 2, "99% I 5p"], [10.3, 13.8, 2, "100% I 5p"], [10.5, 39.8, 2, "52% I 5p, 41% O 2p"], [10.8, 19.5, 2, "87% I 5p"], [11.0, 13.8, 2, "98% I 5p"], [15.7, 45.7, 4, "45% O 2p, 26% C 2p"], [16.0, 41.2, 2, "43% O 2p, 28% C 2p"], [18.4, 53.4, 2, "35% O 2p, 22% I 5s"], [22.1, 12.4, 2, "81% I 5s"], [23.3, 19.0, 2, "63% I 5s"], [34.1, 75.5, 2, "56% O 2s"], [284.7, 435.7, 2, "100% C 1s", "DFT's"], [524.7, 793.7, 2, "100% O 1s", "DFT's"]], "BEB_cross_section_Å²": {"10 eV": 0.0232, "12 eV": 1.24, "15 eV": 3.49, "20 eV": 6.68, "30 eV": 10.7, "50 eV": 13.3, "70 eV": 13.4, "100 eV": 12.6, "200 eV": 9.54, "500 eV": 5.41, "1000 eV": 3.23}, "its_peak": {"eV": 62, "Å²": 13.5}, "BEB_rate_coefficient_for_Maxwellian_electrons_m³_per_s": {"kT = 2 eV": 5.7e-16, "kT = 3 eV": 4.3e-15, "kT = 5 eV": 2.5e-14, "kT = 10 eV": 1.1e-13}, "agreement": "Its first level, at 9.88 eV, is 1% below ωB97M-V's vertical ionisation energy without its spin–orbit shift. Its peak is 9% above that on Hartree–Fock's levels, and its rate at kT = 3 eV is 15% above theirs."}, "in_ωB97M-V": {"dipole_moment_D": 1.37, "mean_polarisability_Å³": 13.2}, "atoms_in_ωB97X-D3(BJ)_Å": "C 0.000 0.000 0.000; O -0.242 -0.045 -1.145; I 1.499 1.255 0.830; I -1.015 -1.165 1.457", "run_times": ["ωB97X-D3(BJ) relaxations of a neutral species, with its vibrations, and its single points in four functionals and with spin–orbit coupling, and its ions at that structure, its Hartree–Fock orbitals and its dipole in small fields, in PySCF (4 atoms): 454 s on 4 vCPUs (AMD EPYC).", "ωB97X-D3(BJ) single points of a neutral and its cation, with the neutral's Hartree–Fock orbitals and G0W0 levels, in PySCF (4 atoms): 34 s on 4 vCPUs (AMD EPYC)."]}